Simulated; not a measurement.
{"property": "how strain changes a hop's barrier", "host": "zircon-type ZrSiO4", "formula": "ZrSiO4", "defect": "an interstitial Cu", "symbol": "Cu_i", "method": "Plane-wave PAW DFT, in a supercell of 180 sites with one k-point away from Γ, Gaussian smearing of 0.01 eV and no symmetry, at 0 K and without vibrations, dispersion or spin–orbit coupling. The starts are the lowest form and the highest saddle of the lowest path for long-range travel that a search with elastic bands had found in r²SCAN, without strain and with an older build. r²SCAN relaxed the atoms to 0.005 eV/Å without strain, and to 0.01 at each strain of the series. The saddle, to twice those forces, came from a minimum-mode search that tested its curvature and order once but not its ends, and was mostly followed by relaxations across that mode and our own Newton steps along it. HSE06 and PBEsol each moved the atoms again, without strain. Each method has its own lattice and elastic constants, and its cutoff's middle is 570 eV in r²SCAN, 510 eV in HSE06 and 510 eV in PBEsol. Each relaxed cell was searched for lower electronic states, with an open shell's net spin held. A strained one starts from the unstrained structure and magnetic order, so another form may come lower under strain. Dipoles come from the stress less the perfect supercell's, averaged over the defect's own symmetry. Charged formation energies have Kumagai and Oba's correction, with r²SCAN's static permittivity and its slope in the strain. Their dipoles take the band edge's own slope, in place of the program's estimated offset. A barrier is a plain difference of energies.", "known_error": "This kind missed its check against measurements. The main methods missed five measured migration volumes, all small, by 93% of their mean size on average. Only one was in a host with a gap, germanium, where r²SCAN has the right sign but over twice the size. No saddle's anisotropy was checked. A migration volume can depend on the supercell's size, mostly in oxides and Ge. In r²SCAN a larger supercell changed 13 of 77 migration volumes by over 10% and 0.5 Å³, with a median of 19% among those. Ten of them were among the 32 in oxides, and two among the five in Ge.", "definitions": "Strain and stress are positive in tension. The conventional cell's a lies along x and its b in the plane of x and y, and tensors are listed as xx, yy, zz, yz, xz and xy. The elastic dipole is minus the formation energy's slope in the strain, with the atoms' chemical potentials fixed. The relaxation volume is that energy's slope in the pressure, where 1 Å³ is 6.24 meV/GPa. It's the crystal's change of volume at a fixed number of sites. An atom's listed neighbours are only its nearest, and may leave out bonds that are over about a tenth longer. A charged defect's values depend on where its electrons go, and have the Fermi level tied to the valence band's top unless they name the conduction band. Where a strain splits either edge, dipoles and slopes take its mean. The barrier is the saddle's energy over the lowest form's, which needn't lie beside it, and leaves out the defect's formation. The migration dipole is the saddle's less the mean over the lowest form's orientations, and a positive migration volume means that pressure raises the barrier. Under biaxial strain the crystal is a film on the named plane with a free face, and under uniaxial stress a bar along the named direction with free sides, both by linear elasticity. Slopes are for the printed orientation under each equivalent plane or direction. The series takes at each sign the one that lowers the energy most, as if the defect could turn, and does so for the form and the saddle separately, so it gives the easiest copy of this hop, which needn't be enough for long-range travel. The barrier's slopes hold only while a strain splits the lowest form's orientations by less than kT.", "notes": ["This charge needn't be the stable one at a given Fermi level.", "Without strain, one such path runs only along one line, or any equivalent one, and the search found none as low that spreads further.", "All the methods share a supercell and k-point that needn't have the host's symmetry. Where an unpaired electron has nearly equal orbitals to choose from, that can pick one or turn the dipole."], "host_crystal": {"space_group": "I4_1/amd", "a_b_c_Å": {"r²SCAN": [6.623, 6.623, 5.988], "HSE06": [6.616, 6.616, 5.966], "PBEsol": [6.616, 6.616, 5.976]}, "volume_per_atom_Å3": {"r²SCAN": 10.94, "HSE06": 10.88, "PBEsol": 10.9}, "bulk_modulus_GPa": {"r²SCAN": 223, "HSE06": 223, "PBEsol": 217}, "elastic_constants_in_r²SCAN_GPa": {"C11": 417, "C12": 66, "C13": 154, "C33": 480, "C44": 110, "C66": 49}, "band_gap_eV": {"r²SCAN": 5.24, "HSE06": 6.49, "PBEsol": 4.7}, "gap_under_pressure_meV_per_GPa": {"r²SCAN": 27.6, "HSE06": 27.5, "PBEsol": 25.8}}, "lowest_form": {"charge": 2, "net_spin_μB": 1, "structure_in_r²SCAN": {"point_group_within_0.04_Å": "1", "in_words": "One Cu lies between the sites, with 2 O at 1.86 Å, 4 O at 2.15 to 2.23 Å and 2 Si at 2.49 to 2.50 Å. The largest moments, in μB, are 0.62 on Cu.", "nearest_atoms_Å": ["Cu 0.00 0.00 0.00", "O 1.82 -0.24 0.30", "O -1.82 -0.25 -0.26", "O -0.42 1.76 1.16", "O 0.43 1.79 -1.13", "O 0.42 -1.38 -1.62", "O -0.43 -1.40 1.69", "Si 1.79 -1.55 -0.74", "Si -1.78 -1.56 0.79"]}, "Bader_charges_and_volumes_in_r²SCAN": "Cu +1.13 e and 8.3 Å³; the perfect host's O -1.52 e and 13.3 Å³; the perfect host's Si +3.32 e and 2.8 Å³; the perfect host's Zr +2.77 e and 9.6 Å³", "elastic_dipole_eV": {"r²SCAN": [14.7, 10.9, 6.8, -0.4, -1.2, 0.1], "HSE06": [14.9, 10.7, 7.5, -0.9, -1.2, 0.3], "PBEsol": [13.0, 9.8, 7.6, -1.4, -1.2, 0.4]}, "relaxation_volume_Å3": {"r²SCAN": 8.3, "HSE06": 8.4, "PBEsol": 7.8}, "relaxation_volume_with_the_Fermi_level_at_the_conduction_band_Å3": {"r²SCAN": 17.1, "HSE06": 17.2, "PBEsol": 16.1}}, "saddle": {"charge": 2, "net_spin_μB": 1, "structure_in_r²SCAN": {"point_group_within_0.04_Å": "2", "in_words": "One Cu lies between the sites, with 4 O at 1.91 to 1.92 Å, 1 Si at 2.43 Å and 1 Zr at 2.73 Å. The largest moments, in μB, are 0.62 on Cu, 0.11 on O and 0.11 on O.", "nearest_atoms_Å": ["Cu 0.00 0.00 0.00", "O 0.34 -1.64 0.92", "O 1.64 -0.33 -0.93", "O -1.85 -0.32 -0.42", "O 0.32 1.85 0.42", "Si 1.72 -1.72 0.00", "Zr -1.93 1.93 0.00"]}, "Bader_charges_and_volumes_in_r²SCAN": "Cu +1.10 e and 8.8 Å³", "elastic_dipole_eV": {"r²SCAN": [14.1, 14.1, 7.0, 0.6, 0.6, -0.5], "HSE06": [14.3, 14.3, 7.6, 0.6, 0.6, -0.5], "PBEsol": [12.4, 12.4, 7.6, 0.8, 0.8, -0.5]}, "relaxation_volume_Å3": {"r²SCAN": 9.1, "HSE06": 9.3, "PBEsol": 8.4}, "relaxation_volume_with_the_Fermi_level_at_the_conduction_band_Å3": {"r²SCAN": 17.9, "HSE06": 18.1, "PBEsol": 16.7}}, "hop": {"largest_moves_between_its_ends": "Cu by (0.2, 0.2, 1.5) Å", "barrier_eV": {"r²SCAN": 0.31, "HSE06": 0.31, "PBEsol": 0.26}, "migration_dipole_eV": {"r²SCAN": [1.3, 1.3, 0.2, 0.6, 0.6, -0.5], "HSE06": [1.5, 1.5, 0.2, 0.6, 0.6, -0.5], "PBEsol": [1.0, 1.0, 0.1, 0.8, 0.8, -0.5]}, "migration_volume_Å3": {"r²SCAN": 0.8, "HSE06": 0.9, "PBEsol": 0.6}, "slopes_of_the_barrier": {"meV_per_%_of_biaxial_strain": {"(0 0 1)": {"r²SCAN": -25, "HSE06": -29, "PBEsol": -20}}, "meV_per_%_of_strain_under_uniaxial_stress": {"[1 0 0], [0 1 0]": {"r²SCAN": -12, "HSE06": -14, "PBEsol": -9}}}, "classical_rates_with_an_assumed_prefactor_of_1e13_per_s": {"at_400_°C": {"log10_of_hops_per_s": {"r²SCAN": 10.7, "HSE06": 10.7, "PBEsol": 11.0}, "factor_at_1_GPa_of_pressure": {"r²SCAN": 0.92, "HSE06": 0.91, "PBEsol": 0.94}, "range_of_the_methods_in_decades": 0.4}}}, "agreement_of_the_methods": "Each of the defect's volumes and slopes has 3 methods. Of the 7 that aren't close to zero, they agree on every sign, and their range is a median 10% of the largest size.", "series_in_r²SCAN": {"hydrostatic_pressure": {"volume_change_%": [-1.5, 0.0, 1.5], "pressure_GPa": [3.48, 0.0, -3.21], "lowest_form": {"mean_distance_from_Cu_to_its_2_nearest_O_Å": [1.859, 1.861, 1.863]}, "saddle": {"mean_distance_from_Cu_to_its_4_nearest_O_Å": [1.913, 1.917, 1.921]}, "barrier_eV": [0.327, 0.311, 0.295]}, "biaxial_strain_on_(0 0 1)": {"strain_%": [-2.0, -1.0, 0.0, 1.0, 2.0], "stress_GPa": [-8.51, -4.05, 0.0, 3.64, 6.89], "volume_change_per_unit_strain": 1.36, "lowest_form": {"mean_distance_from_Cu_to_its_2_nearest_O_Å": [1.855, 1.858, 1.861, 1.865, 1.872]}, "saddle": {"mean_distance_from_Cu_to_its_4_nearest_O_Å": [1.905, 1.911, 1.917, 1.924, 1.931]}, "barrier_eV": [0.364, 0.337, 0.311, 0.286, 0.262]}, "uniaxial_stress_along_[1 0 0]_unless_another_is_named": {"strain_%": [-1.0, 0.0, 1.0], "stress_GPa": [-3.81, 0.0, 3.53], "volume_change_per_unit_strain": 0.65, "lowest_form": {"direction": ["[0 1 0]", null, "[1 0 0]"], "mean_distance_from_Cu_to_its_2_nearest_O_Å": [1.862, 1.861, 1.866]}, "saddle": {"mean_distance_from_Cu_to_its_4_nearest_O_Å": [1.914, 1.917, 1.92]}, "barrier_eV": [0.344, 0.311, 0.318]}}, "run_times": ["r²SCAN relaxation and search for lower states of the perfect supercell, in the DFT code (180 atoms): 416 s on 8 vCPUs (AMD EPYC).", "r²SCAN relaxation and search for lower states, in the DFT code (181 atoms): 644 s on 8 vCPUs (Intel Xeon).", "r²SCAN relaxations and searches for lower states under strain of the perfect supercell, in the DFT code, 4 runs (180 atoms): 612 to 976 s each on 8 vCPUs (AMD EPYC).", "r²SCAN relaxations and searches for lower states under strain, in the DFT code (181 atoms): 5,068 s on 8 vCPUs (AMD EPYC 9755).", "r²SCAN saddle search and search for lower states, in the DFT code (181 atoms): 1,933 s on 8 vCPUs (AMD EPYC).", "r²SCAN saddle searches and searches for lower states under strain, in the DFT code (181 atoms): 8,217 s on 8 vCPUs (Intel Xeon).", "HSE06 relaxation and search for lower states of the perfect supercell, in the DFT code (180 atoms): 40 s on one H100.", "HSE06 relaxation and search for lower states, in the DFT code (181 atoms): 42 s on one H100.", "HSE06 saddle search and search for lower states, in the DFT code (181 atoms): 43 s on one H100.", "PBEsol relaxation and search for lower states of the perfect supercell, in the DFT code (180 atoms): 130 s on 8 vCPUs (AMD EPYC).", "PBEsol relaxation and search for lower states, in the DFT code (181 atoms): 335 s on 8 vCPUs (AMD EPYC 9755).", "PBEsol saddle search and search for lower states, in the DFT code (181 atoms): 314 s on 8 vCPUs (AMD EPYC 9755)."]}